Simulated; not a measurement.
{"material": "amorphous SiO₂/largely crystalline HfO₂ with an oxide layer of 75% Zr and 25% Lu", "family": "dipole layers between amorphous silica and largely crystalline hafnia", "design": {"dopant": "Zr", "codopant": "Lu", "share": 25}, "added_cations_1e14_per_cm2": {"Lu": 1.81, "Zr": 5.44}, "method": "Learned potentials made this structure. NEP89 quenched the two films, and PET-MAD relaxed them, and then, with every mass set to 25 u, melted the middle of the stack at 5000 K, held it at 3200 K for 4.5 ps, cooled it to 1400 K in 9 ps and then to 100 K, and relaxed it. r²SCAN at 500 eV (PAW, Γ point, dipole correction) then relaxed it for up to 12 steps, towards 0.12 eV/Å. Atoms tagged 0 stayed where the potentials put them, and those tagged 2 moved as one body. The undoped stacks' and crystalline oxides' values were calculated beforehand in the DFT code, with the same PAW files. A threshold shift is the vacuum step of a blank, which is the same stack with a layer of HfO₂, less this stack's.", "check_against_measurements": "This method missed its check: for six elements, differences between mean shifts were 0.32 V off, where 0.25 was allowed and predicting no change gives 0.44. That supports a large change's direction, and not its size. The other quantities are unchecked. No measured shift was compared for Lu. No measured shift was compared for Zr.", "limits": "There is no silicon channel, gate metal or fixed charge, and the layer was put at the interface by hand. The potentials have no explicit long-range electrostatics. PET-MAD's energies favour large dipoles more than r²SCAN's do, so it probably exaggerates differences between layers. The slab's free faces can set its gap. The melt's height is fixed by an assumed volume for each oxide, which the added thickness mostly repeats.", "note": "This is one small glass. Its step scatters from glass to glass by 0.6 to 1.2 V, depending on the layer, so only the mean of many is a prediction. A state's shares are as the DFT code divides it among the atoms, and another division would give other shares.", "zero_of_the_shifts": "The blank only adds HfO₂ to HfO₂, which should shift nothing, yet its vacuum step lies 0.26 ± 0.05 V from that of the stack with no layer, for an unknown cause. So the zero of these shifts is unsure by about that much, and those from the blank were mostly more negative than the measured ones. This layer's mean shift is negative from the blank and positive from the stack with no layer, so the calculation doesn't show which way it moves a threshold.", "threshold_shift_of_all_cells_V": {"mean": -0.093, "standard_error": 0.061, "cells": 127, "mean_from_the_stack_with_no_layer": 0.165}, "r2SCAN": {"vacuum_step_hafnia_less_silica_eV": -1.41, "slab_gap_eV": 4.074, "highest_filled_state_shares": {"Si": 0.0, "O": 0.95, "Hf": 0.05, "Zr": 0.0, "Lu": 0.0}, "lowest_empty_state_shares": {"Si": 0.01, "O": 0.41, "Hf": 0.12, "Zr": 0.44, "Lu": 0.01}, "threshold_shift_V": -0.522, "largest_force_left_eV_per_angstrom": 0.12, "dopants": {"Lu": {"effective_coordination_number": 5.7, "oxygen_bond_angstrom": 2.212, "share_of_its_oxygens_on_Si": 0.33, "share_of_its_oxygens_on_Hf": 0.58}, "Zr": {"effective_coordination_number": 4.93, "oxygen_bond_angstrom": 2.061, "share_of_its_oxygens_on_Si": 0.38, "share_of_its_oxygens_on_Hf": 0.65}}, "Si_O_Si_bridges": 42, "oxygens_on_one_Si": 12, "O_O_bonds": 0}, "structure_from_the_learned_potentials": {"cell_angstrom": [10.5, 10.5, 29.0], "elements": "Si O O O O Si Si O O O Si O Si O O Si Si O Si Si O O O O O O O Si O O Si O O O O O O O Si O Si Si O O Si O Si O O O O Si O O O O Si O O O Si O O Si O O Si O O Si Si Si O Hf Hf O O O O O O O O Hf O Hf O O O O O Hf O Hf O Hf O O O O O Hf Hf O O Hf Hf O O O O O Hf Hf O O O O Hf Hf O O O O Hf Hf O O O O Hf Hf O O Hf Hf O Hf Hf O O O Hf O O Zr O Zr Zr O O O Zr O O Zr Lu O Zr O O Lu O O O O O", "tags": "00000101101101110010101010110010110000110110010101101101111000011010010022122212111111222121212112212111221211122211112212211211122222211221221111111111111111111111111", "positions_angstrom": [[2.89, 8.423, 5.769], [7.888, 6.806, 6.117], [8.286, 2.009, 7.096], [9.665, 8.575, 5.621], [4.387, 8.602, 5.194], [1.75, 5.159, 14.456], [6.776, 9.222, 8.651], [4.349, 3.528, 9.76], [8.305, 0.318, 11.831], [8.072, 8.752, 7.787], [1.74, 8.911, 11.342], [0.153, 6.027, 10.535], [1.938, 3.24, 6.836], [6.92, 10.397, 9.689], [1.669, 7.471, 12.105], [9.454, 5.222, 9.781], [1.843, 8.073, 8.31], [3.144, 2.26, 6.357], [9.29, 9.504, 12.027], [1.388, 6.0, 6.311], [3.698, 2.932, 12.242], [4.971, 0.527, 5.604], [5.905, 4.936, 14.073], [1.742, 9.541, 5.412], [9.969, 3.686, 9.68], [8.966, 5.626, 8.306], [8.118, 5.703, 10.617], [6.812, 0.562, 11.158], [0.643, 9.047, 7.769], [0.4, 2.81, 6.532], [0.714, 2.624, 9.393], [2.182, 4.626, 6.073], [6.765, 6.95, 12.396], [6.016, 1.264, 14.431], [7.006, 9.18, 5.359], [5.868, 2.868, 6.048], [1.496, 6.551, 7.842], [10.315, 5.756, 6.013], [5.485, 6.028, 12.926], [6.585, 7.87, 9.699], [8.16, 8.385, 6.192], [5.6, 10.263, 13.888], [9.414, 9.037, 13.605], [10.125, 0.452, 6.141], [8.85, 5.644, 6.682], [3.344, 6.504, 18.142], [0.329, 9.528, 6.231], [2.081, 8.406, 9.837], [4.987, 1.571, 8.108], [1.333, 2.104, 10.759], [4.389, 7.065, 13.482], [9.874, 1.693, 7.113], [3.226, 4.533, 14.486], [5.738, 10.453, 12.247], [2.157, 7.042, 5.334], [8.635, 8.248, 11.247], [7.47, 7.174, 10.886], [2.564, 5.107, 10.916], [0.29, 9.729, 11.469], [5.635, 9.435, 7.524], [4.702, 1.822, 6.515], [6.578, 3.609, 8.41], [3.113, 8.473, 7.386], [1.366, 5.949, 11.604], [5.365, 3.093, 16.12], [1.97, 3.516, 8.421], [3.844, 4.145, 11.148], [10.328, 1.296, 8.598], [8.047, 4.34, 6.218], [5.573, 2.628, 9.246], [7.188, 3.207, 6.94], [5.518, 9.542, 5.91], [3.389, 2.244, 21.978], [10.388, 0.773, 23.372], [2.68, 0.379, 15.887], [6.884, 2.243, 21.983], [5.133, 4.731, 23.748], [5.139, 7.172, 23.799], [5.121, 8.916, 20.139], [5.14, 9.98, 23.745], [1.6, 0.921, 19.678], [6.517, 3.95, 18.135], [8.793, 0.732, 15.684], [3.334, 5.088, 19.678], [5.032, 3.632, 20.152], [10.297, 4.933, 19.681], [10.385, 4.771, 21.791], [10.383, 7.495, 21.986], [10.393, 10.022, 21.787], [8.732, 0.855, 19.482], [1.641, 9.977, 23.742], [3.472, 10.283, 19.669], [3.386, 4.772, 21.793], [5.19, 7.615, 18.42], [10.386, 2.246, 21.985], [6.992, 5.044, 19.715], [5.115, 0.981, 19.796], [3.386, 7.492, 21.989], [8.634, 4.731, 23.747], [5.083, 7.093, 16.295], [6.89, 7.49, 21.98], [7.217, 1.806, 16.067], [8.641, 7.749, 18.345], [10.443, 9.078, 18.102], [1.64, 1.919, 23.795], [3.389, 0.773, 23.37], [1.669, 2.438, 18.348], [8.632, 7.175, 23.806], [3.433, 1.201, 17.71], [6.563, 1.157, 17.789], [10.195, 6.323, 17.725], [3.392, 10.017, 21.788], [6.887, 6.025, 23.375], [8.635, 3.361, 22.274], [8.304, 6.018, 15.366], [0.032, 3.682, 18.013], [3.291, 3.696, 18.176], [8.704, 8.877, 20.109], [6.885, 0.775, 23.374], [8.636, 8.611, 22.271], [6.893, 8.938, 18.232], [1.634, 4.727, 23.747], [8.64, 9.984, 23.739], [7.018, 6.437, 17.981], [5.062, 2.544, 18.384], [1.636, 8.608, 22.271], [1.102, 0.251, 14.437], [1.718, 8.865, 20.075], [1.482, 6.185, 19.738], [5.134, 1.924, 23.801], [5.135, 3.363, 22.273], [5.139, 8.609, 22.272], [1.63, 7.17, 23.801], [6.887, 10.021, 21.79], [10.382, 6.023, 23.377], [6.943, 10.418, 19.586], [8.62, 3.761, 20.178], [1.637, 3.361, 22.271], [3.383, 6.023, 23.378], [1.595, 3.625, 20.122], [8.634, 1.924, 23.801], [6.887, 4.768, 21.792], [10.33, 10.292, 19.74], [8.908, 8.466, 16.231], [2.002, 8.948, 16.172], [1.732, 7.74, 18.357], [6.289, 2.024, 10.626], [4.552, 3.138, 14.225], [8.088, 7.872, 14.587], [8.155, 3.552, 16.097], [6.595, 9.115, 14.405], [0.956, 1.018, 16.942], [10.324, 10.066, 15.846], [3.158, 1.768, 14.526], [5.014, 5.155, 11.664], [3.588, 7.75, 15.163], [6.423, 5.129, 16.259], [5.178, 6.163, 19.833], [9.733, 4.773, 16.398], [4.176, 9.803, 14.648], [1.914, 6.612, 15.126], [2.063, 1.268, 12.563], [3.547, 8.976, 18.166], [2.784, 9.955, 11.921], [1.042, 5.164, 12.984], [8.712, 6.26, 19.805], [0.715, 4.241, 15.3]]}, "structure_after_r2SCAN": {"cell_angstrom": [10.5, 10.5, 29.0], "elements": "Si O O O O Si Si O O O Si O Si O O Si Si O Si Si O O O O O O O Si O O Si O O O O O O O Si O Si Si O O Si O Si O O O O Si O O O O Si O O O Si O O Si O O Si O O Si Si Si O Hf Hf O O O O O O O O Hf O Hf O O O O O Hf O Hf O Hf O O O O O Hf Hf O O Hf Hf O O O O O Hf Hf O O O O Hf Hf O O O O Hf Hf O O O O Hf Hf O O Hf Hf O Hf Hf O O O Hf O O Zr O Zr Zr O O O Zr O O Zr Lu O Zr O O Lu O O O O O", "tags": "00000101101101110010101010110010110000110110010101101101111000011010010022122212111111222121212112212111221211122211112212211211122222211221221111111111111111111111111", "positions_angstrom": [[2.89, 8.423, 5.769], [7.888, 6.806, 6.117], [8.286, 2.009, 7.096], [9.665, 8.575, 5.621], [4.387, 8.602, 5.194], [1.67, 5.269, 14.269], [6.776, 9.222, 8.651], [4.298, 3.647, 9.603], [8.313, 0.528, 11.629], [8.072, 8.752, 7.787], [1.703, 9.019, 11.238], [0.143, 6.196, 10.393], [1.938, 3.24, 6.836], [6.892, 10.47, 9.604], [1.524, 7.621, 12.071], [9.459, 5.281, 9.777], [1.843, 8.073, 8.31], [3.144, 2.26, 6.357], [9.341, 9.78, 11.875], [1.388, 6.0, 6.311], [3.713, 3.16, 12.08], [4.971, 0.527, 5.604], [5.78, 5.177, 13.823], [1.742, 9.541, 5.412], [9.982, 3.745, 9.718], [8.966, 5.626, 8.306], [8.168, 5.822, 10.665], [6.779, 0.682, 11.042], [0.643, 9.047, 7.769], [0.4, 2.81, 6.532], [0.698, 2.654, 9.376], [2.182, 4.626, 6.073], [6.655, 7.141, 12.337], [5.978, 1.513, 14.233], [7.006, 9.18, 5.359], [5.868, 2.868, 6.048], [1.496, 6.551, 7.842], [10.315, 5.756, 6.013], [5.32, 6.25, 12.702], [6.644, 7.937, 9.723], [8.16, 8.385, 6.192], [5.56, 10.478, 13.761], [9.568, 9.579, 13.476], [10.125, 0.452, 6.141], [8.85, 5.644, 6.682], [3.2, 7.24, 17.758], [0.329, 9.528, 6.231], [2.173, 8.403, 9.815], [4.987, 1.571, 8.108], [1.322, 2.157, 10.736], [4.16, 7.257, 13.161], [9.874, 1.693, 7.113], [3.175, 4.762, 14.257], [5.715, 10.567, 12.115], [2.157, 7.042, 5.334], [8.573, 8.354, 11.556], [7.492, 7.272, 10.927], [2.536, 5.305, 10.787], [0.237, 9.788, 11.097], [5.635, 9.435, 7.524], [4.702, 1.822, 6.515], [6.578, 3.609, 8.41], [3.113, 8.473, 7.386], [1.322, 6.105, 11.491], [5.372, 3.518, 15.869], [1.97, 3.516, 8.421], [3.824, 4.347, 10.962], [10.328, 1.296, 8.598], [8.047, 4.34, 6.218], [5.515, 2.688, 9.198], [7.188, 3.207, 6.94], [5.518, 9.542, 5.91], [3.259, 2.943, 21.538], [10.259, 1.472, 22.931], [2.671, 0.618, 15.849], [6.755, 2.942, 21.542], [5.004, 5.43, 23.308], [5.01, 7.871, 23.359], [4.934, 9.544, 19.661], [5.011, 10.679, 23.304], [1.489, 1.615, 19.352], [6.466, 4.556, 17.787], [8.775, 1.164, 15.463], [3.216, 5.75, 19.242], [4.896, 4.325, 19.736], [10.169, 5.558, 19.253], [10.256, 5.47, 21.351], [10.253, 8.194, 21.546], [10.264, 10.721, 21.347], [8.648, 1.523, 19.071], [1.512, 10.676, 23.302], [3.386, 10.955, 19.219], [3.256, 5.471, 21.352], [5.087, 8.257, 17.932], [10.257, 2.945, 21.545], [6.879, 5.735, 19.304], [5.038, 1.629, 19.464], [3.257, 8.191, 21.548], [8.505, 5.43, 23.306], [4.91, 7.421, 15.886], [6.761, 8.19, 21.54], [7.223, 2.253, 15.772], [8.497, 8.359, 17.918], [10.258, 9.634, 17.709], [1.511, 2.618, 23.354], [3.26, 1.472, 22.929], [1.582, 3.055, 17.947], [8.503, 7.874, 23.366], [3.353, 1.849, 17.465], [6.5, 1.743, 17.488], [10.088, 6.824, 17.358], [3.263, 10.716, 21.347], [6.757, 6.724, 22.935], [8.505, 4.06, 21.833], [8.276, 6.401, 14.937], [-0.122, 4.195, 17.678], [3.197, 4.358, 17.744], [8.557, 9.565, 19.679], [6.756, 1.474, 22.934], [8.507, 9.31, 21.83], [6.781, 9.564, 17.798], [1.505, 5.426, 23.307], [8.511, 10.683, 23.299], [6.896, 7.065, 17.534], [4.987, 3.165, 18.035], [1.506, 9.307, 21.83], [1.17, 0.588, 14.242], [1.643, 9.535, 19.584], [1.354, 6.813, 19.349], [5.005, 2.623, 23.361], [5.006, 4.062, 21.833], [5.01, 9.308, 21.832], [1.501, 7.869, 23.36], [6.758, 10.72, 21.35], [10.252, 6.722, 22.936], [6.876, 11.043, 19.188], [8.492, 4.436, 19.754], [1.508, 4.06, 21.831], [3.254, 6.722, 22.938], [1.502, 4.291, 19.682], [8.505, 2.623, 23.36], [6.758, 5.468, 21.352], [10.241, 10.965, 19.285], [8.856, 8.814, 15.831], [1.758, 9.172, 15.868], [1.511, 8.306, 17.943], [6.224, 2.134, 10.576], [4.538, 3.37, 14.041], [8.148, 8.199, 14.107], [8.122, 4.017, 15.772], [6.611, 9.375, 14.25], [0.938, 1.352, 16.734], [10.259, 10.414, 15.516], [3.228, 1.998, 14.485], [5.001, 5.393, 11.378], [3.35, 7.974, 14.839], [6.386, 5.603, 15.903], [5.061, 6.839, 19.365], [9.705, 5.222, 16.02], [4.131, 10.014, 14.459], [1.695, 6.747, 14.913], [2.171, 1.446, 12.518], [3.517, 9.806, 17.511], [2.714, 10.053, 11.865], [0.937, 5.247, 12.805], [8.592, 6.935, 19.406], [0.703, 4.309, 15.137]]}, "run_times": ["melt and quench of 2 cells with the learned potential PET-MAD, 64 runs (167 atoms): 2,313 to 8,141 s each on 4 vCPUs (AMD EPYC, Intel Xeon).", "r²SCAN relaxation, 128 runs (167 atoms): 123 to 738 s each on 16 vCPUs (AMD EPYC, Intel Xeon).", "HSE06 single point, 4 runs (167 atoms): 659 to 696 s each on 16 vCPUs (AMD EPYC)."]}